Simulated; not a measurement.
{"formula": "InNbF6", "space_group": "R-3", "property": "lattice thermal conductivity", "of": {"temperature_K": 300}, "method": {"name": "harmonic phonons by finite displacements in r²SCAN", "program": "Our DFT code for the forces and phonopy 4.13 for the interpolation, with our own scripts for the force constants and sums", "known_error": "In our tests of r²SCAN, 11 of 136 crystals with a measured structure had an imaginary mode, and in 7 crystals whose lowest mode was at 20i to 73i cm⁻¹, VASP's lay within 9 cm⁻¹ of it."}, "notes": ["Wavevectors q are in the reciprocal axes of the conventional cell.", "The remaining notes are on the crystal's structure and ground state.", "The gap of a halide in r²SCAN is typically 25 to 35% too narrow, by our tests."], "caution": "The crystal's structure or ground state is in some doubt; see the notes after the results.", "values": {"conductivity_W_per_m_K": null}, "structure": {"cell": {"a": 5.365, "c": 18.197}, "sites": [["In", "3a", 0, 0, 0], ["Nb", "3b", 0, 0, 0.5], ["F", "18f", -0.0133, 0.2814, 0.5614]], "relaxed_in": "r²SCAN", "starting_structure": "a calculated one, made by putting other elements into a structure from the Materials Project or the Crystallography Open Database and relaxing it with the learned potential PET-OMat"}, "ground_state": {"method": "r²SCAN", "program": "our DFT code", "energy_above_hull_meV_per_atom": 24, "magnetic_order": "none"}, "notes_on_the_results": {"notes": ["No conductivity was calculated, since the Boltzmann equation needs every phonon to be real.", "There are imaginary modes at 2 of the 4 wavevectors that were calculated. The lowest calculated mode is 23i cm⁻¹ at q = (0, 1/2, 1). It has 44% of its kinetic energy on F, 32% on Nb and 25% on In. F moves furthest. So the crystal would probably distort at 0 K, unless zero-point motion prevents it. Heat can make such a structure stable, which harmonic phonons can't show.", "The remaining notes are on the crystal's structure and ground state.", "The crystal's relaxation moved far from the starting structure.", "The crystal lies 24 meV per atom above another structure of this formula, one from our own calculations in space group P2/c."]}, "run_times": {"this_property": ["Our DFT code, r²SCAN single point, 11 runs (8 atoms, 128 k-points): 10 to 19 s each on 4 vCPUs (AMD EPYC), summing to 2.8 min.", "Our DFT code, r²SCAN single point, 32 runs (16 atoms, 64 k-points): 7 to 12 s each on 16 vCPUs (AMD EPYC), summing to 5.2 min.", "Our DFT code, r²SCAN DFPT permittivity and Born charges with their ground state (8 atoms, 81 k-points, further k-points of its own for the field's response): 12 s on 16 vCPUs (AMD EPYC).", "phonopy, phonon spectrum and thermal properties from given force constants (8 atoms): 3 s on 4 vCPUs (AMD EPYC).", "phonopy, phonon density of states from given force constants (8 atoms): 2 s on 4 vCPUs (AMD EPYC).", "Together these used 99 vCPU-minutes."]}}